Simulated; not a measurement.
{"formula": "C10H8N2OS2", "space_group": "P-1", "property": "refractive index and optical absorption", "method": {"name": "r²SCAN+rVV10 by independent particles, moved to HSE06's gap, without excitons, local fields, phonons or spin–orbit coupling", "program": "dft", "known_error": "In our tests on three crystals of molecules or rare-gas atoms the refractive index was 6 to 9% too high, partly because their relaxed cells are denser than the measured ones."}, "notes": ["Local fields, which are strong in a molecule or a molecular ion, would lower the index most along its bonds, and can halve the birefringence, though they hardly changed a carbonate's.", "The onsets rest on HSE06's gap, which is too narrow in such crystals, and leave out excitons, which lower a real edge and so take back much of that error, or reverse it. In our two tests, that gap lay 0.3 and 0.4 eV above the measured edge of absorption.", "Coordinates of k are in the reciprocal axes of the conventional cell.", "The remaining notes are on the crystal's structure and ground state.", "In a crystal of molecules, the gap in r²SCAN+rVV10 was typically 35 to 45% narrower than by G₀W₀ in our tests."], "structure": {"cell": {"a": 7.273, "b": 7.203, "c": 9.667, "alpha": 107.87, "beta": 90.39, "gamma": 88.97}, "sites": [["C", "2i", 0.0016, 0.2147, 0.3976], ["C", "2i", 0.0089, 0.277, 0.5572], ["C", "2i", 0.128, 0.1695, 0.1536], ["C", "2i", 0.1403, 0.7512, 0.3592], ["C", "2i", 0.156, 0.2391, 0.3045], ["C", "2i", 0.2664, 0.1782, 0.058], ["C", "2i", 0.3257, 0.3203, 0.3572], ["C", "2i", 0.4352, 0.2583, 0.1122], ["C", "2i", 0.4621, 0.833, 0.2546], ["C", "2i", 0.4641, 0.3291, 0.2613], ["H", "2i", -0.0049, 0.1099, 0.1144], ["H", "2i", 0.2434, 0.1227, 0.9416], ["H", "2i", 0.35, 0.3742, 0.4728], ["H", "2i", 0.3815, 0.9101, 0.1933], ["H", "2i", 0.4071, 0.0946, 0.7144], ["H", "2i", 0.404, 0.6106, 0.6972], ["H", "2i", 0.4869, 0.6807, 0.1918], ["H", "2i", 0.4548, 0.7347, 0.9609], ["O", "2i", 0.1408, 0.8648, 0.6594], ["N", "2i", 0.1352, 0.4013, 0.7771], ["N", "2i", 0.1542, 0.3618, 0.6401], ["S", "2i", 0.0775, 0.6678, 0.182], ["S", "2i", 0.3477, 0.8489, 0.4225]], "relaxed_in": "r²SCAN+rVV10", "starting_structure": "a measured one from the Crystallography Open Database"}, "values": {"refractive_index_at_long_wavelengths": 1.95, "electronic_permittivity": 3.81, "refractive_index_at_589_nm": 2.04, "refractive_index_at_589_nm_by_polarisation": {"at 22° from b": 1.61, "at 31° from c": 2.16, "at 29° from a": 2.3}, "birefringence_at_long_wavelengths": 0.582, "birefringence_at_589_nm": 0.694, "abbe_number": 12, "onset_of_direct_absorption_at_1_per_μm_eV": 3.39, "onset_above_band_gap_eV": 0.02, "onset_of_direct_absorption_at_10_per_μm_eV": 3.43, "direct_absorption_at_589_nm_per_μm": 0, "efficiency_of_an_ideal_solar_cell_0.5_μm_thick_by_direct_absorption_percent": 1.7}, "ground_state": {"method": "r²SCAN+rVV10", "program": "dft", "energy_above_hull_meV_per_atom": 285, "magnetic_order": "none"}, "notes_on_the_results": {"notes": ["Every transition is moved up by 0.73 eV, which makes the least direct gap 3.39 eV, as in HSE06. That is also its band gap, to within 0.02 eV.", "The transition across r²SCAN+rVV10's least direct gap, at a point near k = (0.19, 0.24, −0.18), is weak: its Kane energy 2|p|²/m is 0.40 eV, as a mean over polarisations. The first transition at that point whose mean Kane energy is 1 eV or more lies 0.94 eV higher. But absorption is strong just above that gap, so the transition across the least direct gap doesn't describe the edge.", "Some polarisation reaches 1 per μm at 3.39 eV, and at 3.48 eV all of them do, a spread of 0.09 eV. The first polarisation lies at 22° from a and the last at 40° from b, 88° apart.", "Up to 10 eV, the mean ε₂, smoothed by 0.1 eV, has 6 peaks, of which the lowest in energy and the most prominent are 2.7 at 3.8 eV, 5.4 at 4.3 eV, 3.6 at 5.2 eV and 4.7 at 6.4 eV.", "The remaining notes are on the crystal's structure and ground state.", "Its volume ends 7% smaller than in the measured structure from which it began. The calculation leaves out thermal and zero-point expansion."]}, "run_times": {"this_property": ["HSE06 single point with band energies (46 atoms, 24 k-points, bands at 7 k-points): 37 s on 32 vCPUs (AMD EPYC).", "r²SCAN+rVV10 single point with independent-particle optics (46 atoms, 36 k-points, 191 bands, k·p interpolation between the k-points): 46 s on 16 vCPUs (AMD EPYC).", "r²SCAN+rVV10 single point with independent-particle optics (46 atoms, 36 k-points, 1 k-point for the optics, 66 empty bands): 25 s on 16 vCPUs (AMD EPYC).", "Together these used 39 vCPU-minutes."]}}